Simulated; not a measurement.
{"formula": "EuPtAl2Ge", "space_group": "I4mm", "property": "relaxed structure and formation energy", "method": {"name": "r²SCAN", "program": "dft", "known_error": "On alloys and other crystals with few anions or none in our tests, it missed measured formation enthalpies by 0.05 eV per atom and volumes by 1.5% on average. Its competing phases and elements may have used any of our builds. Put on one zero, their energies agreed within 0.13 meV per atom in nine of ten, but about one magnetic run in fifty ended in another state."}, "notes": ["A learned potential took the relaxation's first steps, and DFT finished it. No distortion of lower symmetry was looked for, except any that an order of spins or orbitals brings, so the crystal may be unstable against one.", "The values with spin–orbit coupling rest on a further run, with no atom moved and the spins started along c. All the others leave it out.", "The hull is built from a list of measured and predicted phases of these elements, in the same method. Most of those were relaxed by a learned potential and then loosely by DFT, which in a few left the potential's cell as it was.", "In our tests the cohesive energies of 22 transition metals missed by 0.4 eV per atom on average, and a compound carries its elements' errors in proportion.", "The states at the Fermi level are averaged over about 0.1 eV.", "Our list of phases has no other structure of this formula, so none was compared.", "r²SCAN puts Eu's filled 4f levels too high, which narrows the gap of a compound of divalent Eu or closes it, and its volume can be 5% too small. It also binds trivalent Eu too weakly, by about 0.6 eV for each Eu atom beyond its usual error, in our test against measurement.", "r²SCAN can choose the wrong magnetic order in a metal."], "structure": {"cell": {"a": 4.219, "c": 10.979}, "sites": [["Eu", "2a", 0, 0, 0], ["Pt", "2a", 0, 0, 0.3573], ["Al", "4b", 0, 0.5, 0.2418], ["Ge", "2a", 0, 0, 0.5876]], "relaxed_in": "r²SCAN", "before_relaxation": {"source": "a guess, made by putting other elements into another crystal's structure, and relaxing or resizing it with learned potentials", "space_group": "I4mm", "cell": {"a": 4.225, "c": 10.904}, "sites": [["Eu", "2a", 0, 0, 0], ["Pt", "2a", 0, 0, 0.3608], ["Al", "4b", 0, 0.5, 0.2441], ["Ge", "2a", 0, 0, 0.5901]]}}, "values": {"formation_energy_eV_per_atom": -0.936, "energy_above_hull_meV_per_atom": 0, "cohesive_energy_eV_per_atom": 4.72, "band_gap_eV": 0.0, "states_at_fermi_level_per_eV_per_atom": 0.53, "unenhanced_sommerfeld_coefficient_mJ_per_K2_per_mol_of_atoms": 1.25, "density_g_per_cm3": 8.05, "volume_Å3_per_atom": 19.54, "magnetic_order": "antiferromagnetic", "kind_of_order_is_decided_in_this_method": true, "net_moment_μB_per_formula_unit": 0.0, "formation_energy_with_spin_orbit_eV_per_atom": -0.934, "band_gap_with_spin_orbit_eV": 0.0, "states_at_fermi_level_with_spin_orbit_per_eV_per_atom": 0.67, "dimensions_of_bonding": 3, "is_polar": true, "nearest_neighbours_Å": {"Pt–Al": 2.46, "Pt–Ge": 2.53, "Eu–Ge": 3.13}, "neighbours": {"Eu": "4 Ge at 3.13 Å, 4 Pt at 3.37 Å and 8 Al (4 at 3.39 and 4 at 3.53 Å)", "Pt": "4 Al at 2.46 Å, 1 Ge at 2.53 Å and 4 Eu at 3.37 Å", "Al": "2 Pt at 2.46 Å, 2 Ge at 2.71 Å, 4 Al at 2.98 Å and 4 Eu (2 at 3.39 and 2 at 3.53 Å) [distorted cuboctahedron]", "Ge": "1 Pt at 2.53 Å, 4 Al at 2.71 Å and 4 Eu at 3.13 Å"}, "lowest_mixture_of_other_formulas": [{"formula": "Pt2Al3", "space_group": "P-3m1", "share_of_atoms": 0.4, "formation_energy_eV_per_atom": -1.083, "structure_is_from": "the Materials Project"}, {"formula": "Eu2PtAl4Ge2", "space_group": "I4/mmm", "share_of_atoms": 0.36, "formation_energy_eV_per_atom": -0.815, "structure_is_by_analogy": true}, {"formula": "EuGe", "space_group": "Cmcm", "share_of_atoms": 0.24, "formation_energy_eV_per_atom": -0.809, "structure_is_from": "the Materials Project"}], "energy_above_that_mixture_meV_per_atom": -16}, "notes_on_the_results": {"notes": ["The formation energy is relative to distorted bcc Eu (antiferromagnetic in r²SCAN), fcc Pt, fcc Al and diamond Ge.", "The relaxed crystal is itself among the listed phases, one built by analogy with a form of LaPtAl₂Ge."]}, "run_times": {"relaxation_and_ground_state": ["The learned potential PET-OMat, first guess at the structure, which DFT may not use (5 atoms): 9 s on 4 vCPUs (Intel Xeon).", "r²SCAN single point, 7 runs (spin-polarised): from 9 s (5 atoms, 128 k-points) to 31 s (10 atoms, 200 k-points, light settings) on 4 vCPUs (Intel Xeon), summing to 2.2 min.", "r²SCAN single point, 2 runs (10 atoms, spin-polarised): 12 s (288 k-points, light settings) and 36 s (432 k-points) on 16 vCPUs (Intel Xeon).", "r²SCAN relaxation (5 atoms, 400 k-points, spin-polarised, 6 steps): 36 s on 4 vCPUs (Intel Xeon).", "r²SCAN relaxation (10 atoms, 432 k-points, spin-polarised, 4 steps): 29 s on 16 vCPUs (Intel Xeon).", "r²SCAN single point with band energies (10 atoms, 432 k-points, bands at 207 k-points, spin-polarised): 82 s on 16 vCPUs (Intel Xeon).", "r²SCAN single point with density of states (10 atoms, 90 k-points, 720-point k-mesh for the density of states, spin-polarised): 24 s on 16 vCPUs (Intel Xeon).", "r²SCAN+SOC single point with density of states (10 atoms, 90 k-points, 720-point k-mesh for the density of states): 54 s on 16 vCPUs (Intel Xeon).", "Together these used 75 vCPU-minutes."]}}